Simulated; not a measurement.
{"formula": "BaTe", "space_group": "Pm-3m", "property": "surface energy and band edges", "of": {"face": "(3 2 1)", "termination": "BaTe, with BaTe at 1.12 Å beneath it as cut"}, "method": {"name": "r²SCAN+rVV10 on a slab, with HSE06 for the band edges that are marked so", "program": "dft", "known_error": "In our tests on ten faces, ionisation energies were on average 0.4 eV off in HSE06 and 0.8 in r²SCAN, and up to 1.1 and 1.7 too low (MgO), and seven faces' affinities 0.3 and 0.4 eV off on average, and up to 0.9 and 1.2; the surface energy is untested."}, "notes": ["The cut breaks 18.1 Ba–Te (3.65 Å) bonds per nm², for the two new faces together.", "The slab is bare and stoichiometric. A learned potential (PET-OMat) chose its cut and starting positions, from which r²SCAN+rVV10 relaxed it, with its middle held. A reconstruction may have been missed.", "The values leave out spin–orbit coupling.", "The remaining notes are on the crystal's structure and ground state.", "A real form can lie above another if it is made at high pressure or temperature. DFT can also misrank two forms, as r²SCAN puts rutile above anatase, and hcp Co above bcc.", "Without spin–orbit coupling, a narrow gap in r²SCAN+rVV10 of a compound of Sb, Te, Hg or Tl can be too wide as well as too narrow."], "caution": "Some of these results are doubtful; see the notes after them.", "values": {"surface_energy_J_per_m2": 0.5, "ionisation_energy_eV": 3.97, "electron_affinity_eV": 2.86, "ionisation_energy_hse06_eV": 4.11, "electron_affinity_hse06_eV": 2.66, "gap_at_face_eV": 1.11, "tensile_surface_stress_averaged_over_directions_N_per_m": 0.7, "outer_atoms_move_out_from_slab_middle_A": {"Te": 0.09, "Ba": -0.1}}, "measured": ["Measured on BaTe (cubic, Fm-3m): electron affinity 1.43 eV (298 K).", "Measured on BaTe (cubic, Fm-3m): ionisation energy 4.8 eV (298 K, photoelectric threshold)."], "structure": {"cell": {"a": 4.211}, "sites": [["Ba", "1a", 0, 0, 0], ["Te", "1b", 0.5, 0.5, 0.5]], "relaxed_in": "r²SCAN+rVV10", "starting_structure": "a calculated one from the Materials Project", "slab": {"atoms": 38, "thickness_A": 21.4, "surface_cell": {"a": 7.29, "b": 9.42, "gamma": 75.0}}}, "ground_state": {"method": "r²SCAN+rVV10", "program": "dft", "energy_above_hull_meV_per_atom": 140, "magnetic_order": "none"}, "notes_on_the_results": {"notes": ["Another cut of this face, which the learned potential puts about as low or lower, wasn't calculated to the end or failed a check.", "The remaining notes are on the crystal's structure and ground state.", "The crystal lies 140 meV per atom above another structure of this formula, a measured one (COD 9008602) in space group Fm-3m."]}, "run_times": {"this_property": ["The learned potential PET-OMat, first guess at the structure, which DFT may not use (2 atoms): 10 s on 4 vCPUs (AMD EPYC).", "The learned potential PET-OMat, screening and relaxations of candidate slabs, 3 runs (at most 128 atoms): from 19 s (1 face) to 55 s (8 faces) on 16 vCPUs, summing to 96 s.", "r²SCAN+rVV10 relaxation in a fixed cell (28 atoms, 6 k-points, cell with vacuum, 4 steps): 96 s on 4 vCPUs (Intel Xeon Platinum 8259CL).", "r²SCAN+rVV10 single point, 3 runs: from 6 s (2 atoms, 198 k-points) to 38 s (28 atoms, 9 k-points, cell with vacuum) on 4 vCPUs (Intel Xeon), summing to 56 s.", "r²SCAN+rVV10 relaxation in a fixed cell, 6 runs (cell with vacuum): from 10 s (14 atoms, 24 k-points, 2 steps) to 2.5 min (76 atoms, 3 k-points, 10 steps) on 16 vCPUs (AMD EPYC), summing to 4.4 min.", "r²SCAN+rVV10 relaxation in a fixed cell (10 atoms, 12 k-points, cell with vacuum, 5 steps): 19 s on 4 vCPUs (AMD EPYC).", "r²SCAN+rVV10 single point, 4 runs (cell with vacuum): from 11 s (28 atoms, 4 k-points) to 65 s (76 atoms, 6 k-points) on 16 vCPUs (AMD EPYC), summing to 2.4 min.", "r²SCAN+rVV10 single point, 8 runs: from 7 s (4 atoms, 96 k-points) to 42 s (24 atoms, 16 k-points, cell with vacuum) on 4 vCPUs (AMD EPYC), summing to 2.4 min.", "r²SCAN+rVV10 single point with band energies, 4 runs (cell with vacuum): from 17 s (14 atoms, 35 k-points, bands at 33 k-points) to 3.1 min (76 atoms, 6 k-points, bands at 11 k-points) on 16 vCPUs, summing to 5.6 min.", "r²SCAN+rVV10 single point with band energies, 2 runs (2 atoms, bands at 1 k-point): 4 s (256 k-points) and 4 s (5×5×5 k-mesh) on 4 vCPUs (AMD EPYC).", "HSE06 single point (2 atoms, 256 k-points): 12 s on 16 vCPUs (AMD EPYC).", "HSE06 single point, 3 runs (cell with vacuum): from 17 s (10 atoms, 12 k-points) to 45 s (28 atoms, 4 k-points) on 16 vCPUs (AMD EPYC), summing to 88 s.", "Together these used 4.5 vCPU-hours.", "These runs were for 4 cuts of its faces together."]}}